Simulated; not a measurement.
{"material": "amorphous SiO₂/largely crystalline HfO₂ with an oxide layer of 75% Tc and 25% Na", "family": "dipole layers between amorphous silica and largely crystalline hafnia", "design": {"dopant": "Na", "codopant": "Tc", "share": 75}, "added_cations_1e14_per_cm2": {"Na": 1.81, "Tc": 5.44}, "method": "Learned potentials made this structure. NEP89 quenched the two films, and PET-MAD relaxed them, and then, with every mass set to 25 u, melted the middle of the stack at 5000 K, held it at 3200 K for 4.5 ps, cooled it to 1400 K in 9 ps and then to 100 K, and relaxed it. r²SCAN at 500 eV (PAW, Γ point, dipole correction) then relaxed it for up to 12 steps, towards 0.12 eV/Å. Atoms tagged 0 stayed where the potentials put them, and those tagged 2 moved as one body. The undoped stacks' and crystalline oxides' values were calculated beforehand in the DFT code, with the same PAW files. A threshold shift is the vacuum step of a blank, which is the same stack with a layer of HfO₂, less this stack's. In trials with Tc alone, no chain of bonds joined the silica to the hafnia in 8 of 11 cells. The shift of such a cell is that of two separate faces with the oxide between them, and not of a bonded gate stack.", "check_against_measurements": "This method missed its check: for six elements, differences between mean shifts were 0.32 V off, where 0.25 was allowed and predicting no change gives 0.44. That supports a large change's direction, and not its size. The other quantities are unchecked. No measured shift was compared for Na. No measured shift was compared for Tc.", "limits": "There is no silicon channel, gate metal or fixed charge, and the layer was put at the interface by hand. The potentials have no explicit long-range electrostatics. PET-MAD's energies favour large dipoles more than r²SCAN's do, so it probably exaggerates differences between layers. The slab's free faces can set its gap. The melt's height is fixed by an assumed volume for each oxide, which the added thickness mostly repeats.", "note": "This is one small glass. Its step scatters from glass to glass by 0.6 to 1.2 V, depending on the layer, so only the mean of many is a prediction. A state's shares are as the DFT code divides it among the atoms, and another division would give other shares.", "zero_of_the_shifts": "The blank only adds HfO₂ to HfO₂, which should shift nothing, yet its vacuum step lies 0.26 ± 0.05 V from that of the stack with no layer, for an unknown cause. So the zero of these shifts is unsure by about that much, and those from the blank were mostly more negative than the measured ones.", "r2SCAN": {"vacuum_step_hafnia_less_silica_eV": -0.263, "slab_gap_eV": 0.222, "highest_filled_state_shares": {"O": 0.95, "Si": 0.0, "Hf": 0.05, "Tc": 0.0, "Na": 0.0}, "lowest_empty_state_shares": {"O": 0.52, "Si": 0.02, "Hf": 0.0, "Tc": 0.46, "Na": 0.0}, "threshold_shift_V": -1.159, "largest_force_left_eV_per_angstrom": 0.435, "dopants": {"Na": {"effective_coordination_number": 3.9, "oxygen_bond_angstrom": 2.308, "share_of_its_oxygens_on_Si": 0.12, "share_of_its_oxygens_on_Hf": 0.25}, "Tc": {"effective_coordination_number": 4.12, "oxygen_bond_angstrom": 1.733, "share_of_its_oxygens_on_Si": 0.15, "share_of_its_oxygens_on_Hf": 0.31}}, "Si_O_Si_bridges": 45, "oxygens_on_one_Si": 6, "O_O_bonds": 0}, "structure_from_the_learned_potentials": {"cell_angstrom": [10.5, 10.5, 31.0], "elements": "O O Si O O O O O O Si Si O Si Si Si O O O Si O O O Si O O O Si Si O O Si O O O Si O Si O O Si O O O O O Si O Si O Si Si O O Si Si Si O O O O O Si O O O O Si Si O O O O Hf Hf O Hf O O Hf O Hf O O Hf Hf O Hf O Hf O O O O O O Hf O O O O O Hf O Hf O O Hf Hf O O Hf O O O O O O O O O Hf O O O O Hf O O Hf Hf Hf O O Hf O Hf Hf O O O O O Hf O O Tc O O O Tc O O Tc O O O O Tc O O O Na O O O Na Tc O O Tc O O O O", "tags": "100001000111110101000100000111101001000111011101100111001001000100101010111212121111222121222211111122111121212122212122121122121111222222221122111111111111111111111111111111", "positions_angstrom": [[5.24, 4.505, 9.972], [2.27, 1.735, 8.208], [4.449, 5.534, 6.011], [8.019, 7.15, 5.018], [8.524, 3.012, 6.243], [0.221, 2.877, 10.722], [5.318, 6.712, 5.27], [0.569, 9.319, 8.458], [6.514, 10.289, 7.508], [2.936, 0.767, 9.357], [1.999, 7.911, 11.612], [5.686, 8.515, 9.392], [0.479, 2.755, 12.335], [1.96, 0.262, 12.098], [6.81, 8.898, 8.326], [8.738, 5.377, 13.427], [5.598, 1.404, 5.646], [8.319, 9.045, 8.943], [6.651, 0.181, 5.91], [6.735, 7.722, 7.216], [9.37, 0.597, 7.662], [7.276, 2.938, 14.089], [8.494, 4.187, 7.355], [1.124, 5.967, 8.134], [9.398, 8.479, 6.709], [2.342, 7.92, 6.987], [1.857, 1.486, 6.621], [9.648, 3.852, 9.998], [4.334, 1.09, 10.145], [2.011, 6.614, 12.6], [5.703, 2.186, 13.936], [7.057, 4.287, 8.056], [3.922, 4.93, 12.231], [2.818, 5.676, 5.917], [5.484, 4.293, 8.4], [1.473, 3.982, 12.748], [4.62, 2.615, 6.143], [8.17, 0.663, 5.474], [8.886, 5.684, 6.939], [5.085, 8.275, 10.863], [1.503, 9.238, 12.38], [5.618, 6.818, 11.348], [1.88, 10.378, 6.389], [3.47, 8.171, 10.967], [8.287, 3.744, 10.911], [0.952, 6.058, 9.717], [4.791, 5.529, 7.606], [2.35, 5.128, 12.017], [5.512, 9.626, 11.651], [1.972, 9.331, 7.622], [1.638, 6.504, 6.667], [10.033, 5.422, 10.142], [9.306, 4.757, 17.883], [5.284, 5.23, 11.415], [9.27, 1.555, 6.339], [6.573, 7.714, 5.596], [1.042, 7.535, 10.355], [0.367, 1.914, 6.062], [4.869, 4.063, 5.411], [5.765, 1.683, 12.351], [4.868, 2.918, 7.745], [9.285, 6.987, 6.057], [3.149, 9.836, 8.614], [6.37, 4.551, 12.374], [9.59, 3.572, 8.383], [6.321, 9.27, 5.124], [4.815, 0.601, 11.653], [9.541, 9.507, 7.965], [1.83, 0.584, 10.519], [3.066, 2.214, 5.824], [2.105, 5.142, 10.411], [0.346, 6.641, 5.666], [4.998, 4.38, 21.787], [9.967, 1.473, 20.389], [10.1, 0.216, 22.221], [3.172, 0.743, 24.444], [6.744, 5.759, 22.362], [8.421, 9.835, 23.966], [4.954, 10.184, 21.735], [6.67, 7.43, 25.979], [8.002, 1.082, 15.487], [9.899, 7.739, 13.3], [10.192, 5.62, 22.312], [6.85, 6.993, 20.668], [10.171, 5.991, 24.456], [3.167, 4.617, 25.929], [8.425, 3.326, 25.552], [3.961, 4.507, 17.368], [4.923, 8.578, 25.55], [2.307, 3.022, 19.014], [1.423, 7.107, 24.163], [4.92, 1.862, 24.159], [4.922, 7.109, 24.161], [3.169, 9.867, 25.912], [7.094, 3.108, 17.774], [8.188, 9.731, 21.925], [6.37, 8.64, 21.721], [4.94, 6.127, 20.474], [5.301, 9.219, 17.369], [5.366, 0.138, 19.873], [10.17, 7.429, 25.978], [3.172, 5.99, 24.456], [3.232, 7.657, 18.577], [1.525, 4.275, 21.898], [3.187, 0.568, 22.348], [9.126, 2.583, 16.269], [6.67, 5.993, 24.453], [3.023, 6.966, 20.632], [10.175, 2.176, 25.972], [2.77, 9.569, 16.518], [8.422, 8.581, 25.551], [6.641, 3.293, 21.899], [8.426, 4.585, 23.973], [1.426, 1.861, 24.154], [1.417, 9.833, 23.965], [3.081, 5.898, 22.344], [6.674, 9.873, 25.922], [7.05, 8.081, 19.021], [4.927, 9.834, 23.966], [10.176, 4.619, 25.93], [1.63, 9.889, 21.747], [3.171, 2.173, 25.979], [7.198, 8.104, 13.647], [1.132, 8.041, 21.058], [4.917, 4.583, 23.973], [4.921, 3.326, 25.554], [6.703, 0.564, 22.39], [6.672, 4.62, 25.924], [6.851, 9.987, 18.761], [10.181, 6.703, 20.563], [8.369, 4.195, 21.766], [8.568, 2.998, 19.909], [8.42, 7.11, 24.162], [10.173, 0.742, 24.446], [6.671, 2.179, 25.975], [1.422, 8.577, 25.55], [6.671, 0.744, 24.447], [3.174, 7.427, 25.982], [10.171, 9.871, 25.921], [8.423, 1.861, 24.159], [4.963, 3.465, 19.804], [3.486, 8.769, 21.344], [1.424, 3.326, 25.552], [1.422, 4.582, 23.971], [8.969, 7.66, 16.019], [10.343, 7.94, 16.955], [9.542, 2.819, 13.062], [1.201, 0.46, 20.168], [8.996, 10.279, 14.385], [3.906, 3.179, 18.442], [10.135, 7.347, 18.611], [3.482, 0.462, 12.571], [3.832, 8.385, 17.083], [1.476, 5.554, 20.286], [8.794, 7.948, 21.308], [4.538, 3.091, 14.376], [3.243, 3.38, 21.862], [8.652, 8.872, 13.267], [4.248, 1.735, 17.618], [10.355, 3.053, 21.68], [1.188, 7.177, 16.261], [3.998, 4.998, 15.124], [8.384, 0.12, 20.096], [4.11, 7.221, 15.886], [10.162, 1.928, 18.429], [1.611, 0.805, 17.876], [8.091, 4.013, 12.795], [8.546, 9.489, 11.705], [6.148, 0.922, 14.86], [8.783, 3.171, 17.978], [0.133, 9.616, 17.015], [8.37, 5.606, 20.316], [1.031, 1.334, 12.84], [7.727, 0.245, 17.181]]}, "structure_after_r2SCAN": {"cell_angstrom": [10.5, 10.5, 31.0], "elements": "O O Si O O O O O O Si Si O Si Si Si O O O Si O O O Si O O O Si Si O O Si O O O Si O Si O O Si O O O O O Si O Si O Si Si O O Si Si Si O O O O O Si O O O O Si Si O O O O Hf Hf O Hf O O Hf O Hf O O Hf Hf O Hf O Hf O O O O O O Hf O O O O O Hf O Hf O O Hf Hf O O Hf O O O O O O O O O Hf O O O O Hf O O Hf Hf Hf O O Hf O Hf Hf O O O O O Hf O O Tc O O O Tc O O Tc O O O O Tc O O O Na O O O Na Tc O O Tc O O O O", "tags": "100001000111110101000100000111101001000111011101100111001001000100101010111212121111222121222211111122111121212122212122121122121111222222221122111111111111111111111111111111", "positions_angstrom": [[5.252, 4.465, 9.971], [2.27, 1.735, 8.208], [4.449, 5.534, 6.011], [8.019, 7.15, 5.018], [8.524, 3.012, 6.243], [0.264, 2.879, 10.704], [5.318, 6.712, 5.27], [0.569, 9.319, 8.458], [6.514, 10.289, 7.508], [2.95, 0.77, 9.36], [2.004, 7.94, 11.616], [5.669, 8.536, 9.374], [0.532, 2.775, 12.31], [1.979, 0.278, 12.104], [6.81, 8.898, 8.326], [8.764, 5.29, 13.432], [5.598, 1.404, 5.646], [8.318, 9.041, 8.946], [6.651, 0.181, 5.91], [6.735, 7.722, 7.216], [9.37, 0.597, 7.662], [7.244, 3.032, 14.049], [8.494, 4.187, 7.355], [1.124, 5.967, 8.134], [9.398, 8.479, 6.709], [2.342, 7.92, 6.987], [1.857, 1.486, 6.621], [9.668, 3.84, 9.994], [4.351, 1.091, 10.163], [2.151, 6.641, 12.579], [5.874, 1.994, 14.029], [7.057, 4.287, 8.056], [3.954, 4.796, 12.221], [2.818, 5.676, 5.917], [5.484, 4.293, 8.4], [1.482, 4.018, 12.744], [4.62, 2.615, 6.143], [8.17, 0.663, 5.474], [8.886, 5.684, 6.939], [5.034, 8.308, 10.83], [1.51, 9.262, 12.396], [5.461, 6.817, 11.273], [1.88, 10.378, 6.389], [3.425, 8.306, 10.924], [8.306, 3.683, 10.9], [0.968, 6.059, 9.726], [4.791, 5.529, 7.606], [2.407, 5.138, 12.033], [5.527, 9.614, 11.651], [1.972, 9.331, 7.622], [1.638, 6.504, 6.667], [10.051, 5.406, 10.153], [8.933, 3.765, 18.532], [5.253, 5.232, 11.387], [9.27, 1.555, 6.339], [6.573, 7.714, 5.596], [1.031, 7.53, 10.38], [0.367, 1.914, 6.062], [4.869, 4.063, 5.411], [5.832, 1.616, 12.411], [4.868, 2.918, 7.745], [9.285, 6.987, 6.057], [3.149, 9.836, 8.614], [6.488, 4.717, 12.283], [9.59, 3.572, 8.383], [6.321, 9.27, 5.124], [4.841, 0.59, 11.666], [9.541, 9.507, 7.965], [1.847, 0.599, 10.526], [3.066, 2.214, 5.824], [2.135, 5.164, 10.424], [0.346, 6.641, 5.666], [4.278, 3.443, 22.387], [9.274, 0.479, 20.991], [9.392, -0.737, 22.788], [2.479, -0.223, 25.025], [6.064, 4.805, 22.932], [7.729, 8.869, 24.546], [4.254, 9.228, 22.324], [5.978, 6.464, 26.56], [7.723, 0.041, 16.148], [10.037, 7.534, 13.156], [9.491, 4.676, 22.879], [6.153, 6.044, 21.228], [9.478, 5.024, 25.036], [2.475, 3.65, 26.51], [7.732, 2.36, 26.133], [2.87, 3.558, 18.079], [4.23, 7.612, 26.13], [1.366, 2.156, 19.987], [0.73, 6.141, 24.744], [4.227, 0.895, 24.74], [4.229, 6.143, 24.742], [2.477, 8.901, 26.493], [6.558, 2.396, 18.199], [7.478, 8.757, 22.514], [5.661, 7.67, 22.305], [4.234, 5.168, 21.057], [4.45, 8.277, 17.989], [4.649, -0.812, 20.449], [9.477, 6.463, 26.559], [2.479, 5.024, 25.036], [2.432, 6.689, 19.15], [0.816, 3.309, 22.464], [2.488, -0.394, 22.924], [8.591, 1.607, 16.836], [5.978, 5.027, 25.034], [2.313, 6.017, 21.238], [9.483, 1.21, 26.553], [1.891, 8.653, 17.169], [7.729, 7.614, 26.131], [5.939, 2.364, 22.406], [7.734, 3.619, 24.554], [0.733, 0.894, 24.734], [0.724, 8.866, 24.546], [2.389, 4.936, 22.926], [5.981, 8.906, 26.502], [6.298, 7.136, 19.567], [4.234, 8.867, 24.547], [9.484, 3.653, 26.511], [0.941, 8.924, 22.337], [2.479, 1.207, 26.56], [7.3, 7.748, 13.24], [0.425, 7.082, 21.652], [4.224, 3.617, 24.554], [4.228, 2.36, 26.135], [6.007, -0.397, 22.963], [5.979, 3.653, 26.504], [6.121, 9.042, 19.352], [9.481, 5.751, 21.128], [7.661, 3.291, 22.383], [7.88, 2.05, 20.44], [7.727, 6.143, 24.742], [9.481, -0.225, 25.027], [5.979, 1.213, 26.556], [0.729, 7.61, 26.131], [5.979, -0.222, 25.028], [2.481, 6.461, 26.562], [9.478, 8.904, 26.502], [7.73, 0.894, 24.74], [4.12, 2.491, 20.352], [2.779, 7.821, 21.909], [0.732, 2.359, 26.132], [0.729, 3.615, 24.551], [8.129, 6.512, 16.588], [9.451, 7.041, 17.486], [9.57, 2.882, 12.995], [0.489, -0.523, 20.74], [8.873, 9.559, 14.787], [2.875, 2.236, 19.17], [9.357, 6.547, 19.175], [3.503, 0.478, 12.577], [2.986, 7.456, 17.669], [0.772, 4.627, 20.871], [8.076, 6.985, 21.857], [4.72, 2.876, 14.561], [2.551, 2.436, 22.513], [8.75, 8.622, 13.251], [3.045, 0.78, 18.286], [9.632, 2.104, 22.241], [0.369, 6.387, 16.834], [3.614, 4.084, 15.971], [7.658, -0.844, 20.662], [3.276, 6.333, 16.425], [9.416, 0.861, 18.993], [0.841, -0.223, 18.454], [8.068, 3.959, 12.777], [8.803, 9.668, 11.918], [6.417, 0.747, 14.869], [8.194, 2.265, 18.619], [-0.985, 8.762, 17.394], [7.683, 4.638, 20.884], [1.071, 1.37, 12.856], [6.768, -0.701, 17.635]]}, "run_times": ["melt and quench of 2 cells with the learned potential PET-MAD, 64 runs (174 atoms): 2,402 to 5,936 s each on 4 vCPUs (AMD EPYC, Intel Xeon).", "r²SCAN relaxation, 128 runs (174 atoms): 200 to 1,229 s each on 16 vCPUs (AMD EPYC, Intel Xeon).", "HSE06 single point, 3 runs (174 atoms): 1,116 to 1,695 s each on 16 vCPUs (Intel Xeon)."]}